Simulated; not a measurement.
{"formula": "Ca2Zn17", "space_group": "R-3m", "property": "relaxed structure and formation energy", "method": {"name": "r²SCAN", "program": "our DFT code", "known_error": "On alloys and other crystals with few anions or none in our tests, it missed measured formation enthalpies by 0.05 eV per atom and volumes by 1.5% on average. Its competing phases and elements may have used any of our builds. Put on one zero, their energies agreed within 0.13 meV per atom in nine of ten, but about one magnetic run in fifty ended in another state."}, "notes": ["A learned potential took the relaxation's first steps, and DFT finished it. No distortion of lower symmetry was looked for, except any that an order of spins or orbitals brings, so the crystal may be unstable against one.", "The hull is built from a list of measured and predicted phases of these elements, in the same method. Most of those were relaxed by a learned potential and then loosely by DFT, which in a few left the potential's cell as it was.", "The states at the Fermi level are averaged over about 0.1 eV.", "A label such as Zn1 counts that element's sites, in the structure's order.", "The formation energy is relative to fcc Ca and hcp Zn."], "structure": {"cell": {"a": 8.934, "c": 13.03}, "sites": [["Ca", "6c", 0, 0, 0.3384], ["Zn", "6c", 0, 0, 0.0996], ["Zn", "9d", 0.5, 0, 0.5], ["Zn", "18f", 0.2956, 0, 0], ["Zn", "18h", 0.1635, 0.8365, 0.4873]], "relaxed_in": "r²SCAN", "before_relaxation": {"source": "a calculated one from the Alexandria database", "space_group": "R-3m", "cell": {"a": 9.087, "c": 13.197}, "sites": [["Ca", "6c", 0, 0, 0.3385], ["Zn", "6c", 0, 0, 0.1012], ["Zn", "9d", 0.5, 0, 0.5], ["Zn", "18f", 0.2971, 0, 0], ["Zn", "18h", 0.1631, 0.8369, 0.4864]]}}, "values": {"formation_energy_eV_per_atom": -0.205, "energy_above_hull_meV_per_atom": 14, "cohesive_energy_eV_per_atom": 1.74, "band_gap_eV": 0.0, "states_at_fermi_level_per_eV_per_atom": 0.31, "unenhanced_sommerfeld_coefficient_mJ_per_K2_per_mol_of_atoms": 0.74, "density_g_per_cm3": 6.59, "volume_Å3_per_atom": 15.8, "magnetic_order": "none", "dimensions_of_bonding": 3, "is_polar": false, "nearest_neighbours_Å": {"Zn–Zn": 2.55, "Ca–Zn": 3.11}, "neighbours": {"Ca": "19 Zn at 3.11 to 3.41 Å", "Zn1": "13 Zn at 2.60 to 2.94 Å and 1 Ca at 3.11 Å", "Zn2": "10 Zn (4 at 2.56, 4 at 2.61 and 2 at 2.72 Å) and 2 Ca at 3.41 Å [icosahedron]", "Zn3": "10 Zn at 2.56 to 2.94 Å and 2 Ca at 3.16 Å [distorted icosahedron]", "Zn4": "9 Zn at 2.55 to 2.83 Å and 3 Ca (1 at 3.19, 1 at 3.35 and 1 at 3.40 Å) [distorted icosahedron]"}, "lowest_mixture_of_other_formulas": [{"formula": "Ca4Zn51", "space_group": "R-3", "share_of_atoms": 0.654, "formation_energy_eV_per_atom": -0.196, "structure_is_from": "the Materials Project"}, {"formula": "CaZn5", "space_group": "P6/mmm", "share_of_atoms": 0.346, "formation_energy_eV_per_atom": -0.263, "structure_is_from": "the Materials Project"}], "energy_above_that_mixture_meV_per_atom": 14}, "notes_on_the_results": {"notes": ["An estimate puts this formula's other structure higher. It rests on a stored DFT result in VASP's r²SCAN, shifted by a fit to the scale of our DFT code's r²SCAN. Only the shift depends on a structure that a learned potential relaxed. The nearest is in space group P6_3/mmc, and is estimated to lie about 5 meV per atom higher.", "The relaxed crystal is itself among the listed phases, one built by analogy.", "No lower state came from starting with parallel spins."]}, "run_times": {"relaxation_and_ground_state": ["The learned potential PET-MAD, first guess at the structure, which DFT may not use (19 atoms): 12 s on 4 vCPUs (AMD EPYC).", "Our DFT code, r²SCAN single point, 2 runs (19 atoms): 13 s (112 k-points, light settings) and 16 s (32 k-points, spin-polarised) on 4 vCPUs (AMD EPYC).", "Our DFT code, r²SCAN single point, 3 runs (19 atoms): from 10 s (112 k-points, spin-polarised, light settings) to 12 s (400 k-points) on 16 vCPUs (AMD EPYC), summing to 32 s.", "Our DFT code, r²SCAN relaxation (19 atoms, 175 k-points, 4 steps): 14 s on 16 vCPUs (AMD EPYC).", "Our DFT code, r²SCAN single point with band energies (19 atoms, 175 k-points, bands at 98 k-points): 18 s on 16 vCPUs (AMD EPYC).", "Together these used 20 vCPU-minutes."]}}